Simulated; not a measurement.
{"step": "SiH2F* → SiHF* + H*", "face": "C49-TiSi₂(021)", "about": "Part of a network of reactions for the thermal atomic layer deposition of TiSi2 on itself. The slab was cut from the crystal at rev-vdW-DF2's lattice (a = 3.537, b = 13.585, c = 3.572 Å), and is 8.6 Å thick, with its lowest 56% of atoms held and Si outermost. In rev-vdW-DF2 it had the lowest surface energy, by only 0.1%, of 34 endings of 9 low-index faces that aren't polar, each in its smallest cell, at chemical potentials midway between those of the film's equilibria with its two neighbouring solids. In rev-vdW-DF2's tests of this slab with Cl, CO and an adatom, a finer k-mesh than the energies' moved an energy of adsorption by up to 0.010 eV (0.7%), a wider cell (where the site was the same) by 0.01 eV (0.8%), and more held layers by 0.04 eV (3.3%), where the percentages are of those energies' mean size. By rev-vdW-DF2's static energies this ending would take up more Si even at the film's Si-poor limit, so a lone fragment here binds to a face that would probably be partly covered. The solid TiSi2 of a cycle's reactions is the usual form, against which this one's static energy is -0.015 eV an atom in rev-vdW-DF2. The film is taken to be this form of the crystal, though it may grow in another, or be amorphous.", "method": "Plane-wave PAW DFT in our DFT code. rev-vdW-DF2 made the structures and vibrations, from starts that learned potentials proposed, and r²SCAN+rVV10, optB88-vdW and RPBE are single points on those structures. optB88-vdW is close kin to rev-vdW-DF2, so their agreement shows little, and RPBE has no dispersion, so it binds large fragments too weakly. A star marks what is adsorbed. Each fragment is alone in its cell on a clean face, where a film that grows is crowded and rough. Energies are electronic, with no zero-point energy unless they say so. The slab is Ti30Si60, with its lowest 50 atoms held, in a cell of 1.36 nm² by 25 Å, with a dipole correction. Its k-mesh is 2×2 shifted for structures and 3×3 for energies, which are extrapolated from a Gaussian smearing of 0.2 eV. Each energy had a search for lower electronic states. rev-vdW-DF2's also tested for a magnet, and the other methods have spin only where it found one. Wavenumbers are with the slab held still, so by the reduced mass the stretch of a bond to one of its atoms is too low, by up to about half where that atom is much the lighter. Reactants and products are each at their lowest found, and apart, from runs that aren't among those timed here. Atoms count as bonded within 1.22 times the sum of their covalent radii plus 0.1 Å, and hollows of different stacking aren't told apart.", "search": "The learned potential PET-MAD began 18 scans and 40 guesses with the bonds half made, and refined the lowest, which it also tried at 24 other places. Another learned potential climbed from 32 copies of the lowest tops. DFT tried 3 of the lowest paths, and a lower one may exist. Moves between sites and conformers are taken to be faster than the step. One calculator jumped between all these structures, which is the likely cause of any warning on its trajectory's energy.", "known_errors": ["Against 15 barriers of small molecules on Ru, Rh, Ir and NiAl, derived from measurements (three are those of functionals that match molecular beams, one of them RPBE), the mean absolute error was 0.41 eV (46% of the mean size) in rev-vdW-DF2, 0.50 (55%) in r²SCAN+rVV10, 0.35 (39%) in optB88-vdW and 0.16 (18%) in RPBE. On average rev-vdW-DF2 put the 7 from the gas 0.56 eV (77%) too low, the 5 splittings on the surface 0.29 eV (31%) too low and the 3 recombinations 0.28 eV (22%) too high. In rev-vdW-DF2, 29 differences between them of over 0.2 eV (0.87 on average) were 58% off, and 86% had the right sign. So rev-vdW-DF2 missed our pass mark (0.2 eV and 25%, with differences under 50% off and 85% right in sign). RPBE met it. Trends between faces are barely tested. No measured case had a halogen, a precursor or a large ligand, or was on Mo or a silicide.", "A random 162 steps were searched again on PET-MAD alone, about three times as hard and from another seed. In rev-vdW-DF2 its top was over 0.1 eV lower (about 14% of a typical barrier) in 24, and that much higher in 11. Only 10 of the lower ones were converged saddles that lead to the products, and those were at most 0.5 eV lower.", "As a test of the program alone, VASP made r²SCAN+rVV10 single points on the same structures for 1099 steps of smaller fragments without spin. Its barriers differed from our DFT code's by a mean 0.004 eV (0.6% of their mean size), and by at most 0.03."], "outcome": "The top is a saddle that was converged on DFT's forces, with a negative curvature along its mode. DFT relaxations from its two sides gave the structures before and after it. Those could stop at 0.05 eV/Å, so either may be a shelf and no true minimum.", "top_above_the_reactants_eV": {"rev-vdW-DF2": 0.42, "r²SCAN+rVV10": 0.44, "optB88-vdW": 0.5, "RPBE": 0.53, "range": "0.11 eV, 23% of their mean size (0.08 eV without RPBE)"}, "reaction_energy_eV": {"rev-vdW-DF2": -0.13, "r²SCAN+rVV10": -0.25, "optB88-vdW": -0.09, "RPBE": -0.19, "range": "0.16 eV, 97% of their mean size (0.16 eV without RPBE)", "signs": "agree"}, "rates": {"about": "By transition-state theory, at kT/h over the highest in free energy of the top and the two sides, with no tunnelling, diffusion or count of equivalent paths. Where two fragments meet, a constant is per site, and is to be multiplied by both coverages. The adsorbate's atoms vibrate harmonically on a rigid slab, with imaginary modes and those under 50 cm⁻¹ raised to that, which understates the entropy of what is loosely bound.", "°C": [200, 300, 400], "forward": {"rev-vdW-DF2_zero_point_change_to_the_top_eV": -0.09, "rev-vdW-DF2_prefactor_over_the_top_at_300_°C_per_s": "2.3e+12", "log10_rate_constant_per_s": {"rev-vdW-DF2": [8.8, 9.4, 9.9], "r²SCAN+rVV10": [8.5, 9.2, 9.7], "optB88-vdW": [7.9, 8.7, 9.3], "RPBE": [7.6, 8.5, 9.1], "range": [1.2, 0.9, 0.8], "range_without_RPBE": [0.9, 0.7, 0.6]}}, "backward": {"rev-vdW-DF2_zero_point_change_to_the_top_eV": -0.04, "rev-vdW-DF2_prefactor_over_the_top_at_300_°C_per_s": "2.8e+12", "log10_rate_constant_per_s": {"rev-vdW-DF2": [7.0, 8.0, 8.6], "r²SCAN+rVV10": [5.4, 6.7, 7.5], "optB88-vdW": [6.6, 7.7, 8.4], "RPBE": [5.2, 6.5, 7.4], "range": [1.8, 1.5, 1.2], "range_without_RPBE": [1.6, 1.3, 1.1]}}}, "in_rev-vdW-DF2": {"apart": {"SiH2F*": "Si to 1 Si and 1 Ti; H to 1 Ti", "SiHF*": "Si to 2 Si", "H*": "H to 1 Si"}, "along_the_path": {"before": {"eV_against_the_top_on_the_structures_mesh": -0.01, "parting_Si2–H4_Å": 1.59, "bonded": "Si to 1 Si and 2 Ti; H to 1 Ti (×2)"}, "top": {"eV_against_the_top_on_the_structures_mesh": 0.0, "parting_Si2–H4_Å": 1.79, "bonded": "Si to 1 Si and 2 Ti; H to 1 Ti (×2)"}, "after": {"eV_against_the_top_on_the_structures_mesh": -0.12, "parting_Si2–H4_Å": 2.51, "bonded": "Si to 1 Si and 2 Ti; H to 1 Ti; H to 1 Si and 1 Ti"}}, "at_the_top": {"bonds_to_the_slab_Å": {"Si2–Si(s)": [2.32], "Si2–Ti(s)": [2.61, 2.83], "H3–Ti(s)": [1.92], "H4–Ti(s)": [1.88]}, "own_bonds_Å": {"F1–Si2": 1.62, "Si2–H3": 1.59, "Si2–H4": 1.79}, "bader_charge_e": -0.51, "bader_charges_e": {"F1": -0.85, "Si2": 1.43, "H3": -0.66, "H4": -0.43}, "work_function_eV": {"clean": 4.95, "with_it": 5.04}, "d_band_centre_of_the_bonded_atoms_when_clean_eV": 1.01, "largest_move_of_a_slab_atom_Å": 0.97, "wavenumbers_cm-1": "251i 98 163 204 285 321 500 676 829 1208 1368 1636", "structure_Å": "F1 0.00 0.00 2.56; Si2 0.03 0.33 0.98; H3 -1.49 0.78 0.84; H4 -0.05 -1.40 0.53; Ti(s) -1.76 1.27 -1.00; Ti(s) 0.92 -1.06 -1.04; Si(s) 1.35 2.09 0.22"}}, "notes_on_the_results": {"doubts": ["The top moves an atom of the slab by 0.97 Å, so it doesn't simply lie on the face as that was cut."]}, "run_times": ["a search for a fragment's poses with the learned potential PET-MAD (94 atoms): 159 s on 16 vCPUs (AMD EPYC).", "a search for a step's saddles with the learned potential PET-MAD (94 atoms): 881 s on 16 vCPUs (Intel Xeon).", "rev-vdW-DF2 search for a saddle and its ends in our DFT code, with the learned potential PET-MAD choosing the steps (94 atoms): 668 s on 16 vCPUs (AMD EPYC).", "rev-vdW-DF2 relaxation of a slab in our DFT code (90 atoms): 52 s on 16 vCPUs (Intel Xeon).", "rev-vdW-DF2 single point on a slab in our DFT code, with a search for lower electronic states, 3 runs (90 to 94 atoms): 31 to 761 s each on 16 vCPUs (AMD EPYC, Intel Xeon).", "r²SCAN+rVV10 single point on a slab in our DFT code, with a search for lower electronic states, 2 runs (90 to 94 atoms): 119 to 193 s each on 16 vCPUs (AMD EPYC).", "optB88-vdW single point on a slab in our DFT code, with a search for lower electronic states, 2 runs (90 to 94 atoms): 33 to 64 s each on 16 vCPUs (AMD EPYC).", "RPBE single point on a slab in our DFT code, with a search for lower electronic states, 2 runs (90 to 94 atoms): 44 to 116 s each on 16 vCPUs (AMD EPYC, Intel Xeon).", "searches for saddles and their ends with a learned potential, and not DFT (94 atoms): 16 s on one shared H100.", "rev-vdW-DF2 force constants of an adsorbate by finite differences in our DFT code (94 atoms): 258 s on 16 vCPUs (AMD EPYC)."]}